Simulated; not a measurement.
{"formula": "Ti2NiP5", "space_group": "Pnma", "property": "electric field gradients and quadrupole couplings", "method": {"name": "r²SCAN", "program": "our DFT code", "known_error": "In our tests on 74 crystals, 83 quadrupole couplings of various elements lay typically 10% from the measured ones, and within 25% four times in five, though small ones can be far off."}, "notes": ["The gradients are for atoms at rest. Vzz is the tensor's principal value of largest size. A coupling is the size of eQVzz/h, for the isotope's tabulated quadrupole moment Q (Stone, IAEA, INDC(NDS)-0833, 2021). A site's number counts its element's sites in the structure's order.", "The gradient at Ni is less sure than the known error says. In our repeats of gradients over 0.3 × 10²¹ V/m² that passed our other checks, our DFT code's and VASP's sizes differed by over a quarter at 17 of 48 sites of Ni and 12 of 44 of Ir, against 4% of all others."], "caution": "Some of these results are doubtful; see the notes after them.", "structure": {"cell": {"a": 11.128, "b": 3.323, "c": 12.413}, "sites": [["Ti", "4c", 0.0964, 0.25, 0.234], ["Ti", "4c", 0.344, 0.25, 0.401], ["Ni", "4c", 0.3451, 0.25, 0.1709], ["P", "4c", 0.0666, 0.25, 0.0353], ["P", "4c", 0.0736, 0.25, 0.769], ["P", "4c", 0.2829, 0.25, 0.6131], ["P", "4c", 0.3241, 0.25, 0.8742], ["P", "4c", 0.4375, 0.25, 0.018]], "relaxed_in": "r²SCAN", "starting_structure": "a calculated one from the Materials Project"}, "values": {"sites": {"Ti1": {"Vzz_1e21_V_per_m2": 1.96, "asymmetry": 0.03, "Vzz_axis": "at 61° to its shortest bond (to P)", "isotope": "49Ti", "quadrupole_coupling_size_MHz": 11.7, "highest_NQR_line_MHz": 2.5}, "Ti2": {"Vzz_1e21_V_per_m2": 0.3, "asymmetry": 0.47, "Vzz_axis": "towards a neighbouring P", "isotope": "49Ti", "quadrupole_coupling_size_MHz": 1.81, "highest_NQR_line_MHz": 0.378}, "Ni": {"Vzz_1e21_V_per_m2": -4.03, "asymmetry": 0.15, "isotope": "61Ni", "quadrupole_coupling_size_MHz": 15.8, "highest_NQR_line_MHz": 7.93}, "P1": {"Vzz_1e21_V_per_m2": -9.65, "asymmetry": 0.12}, "P2": {"Vzz_1e21_V_per_m2": 3.25, "asymmetry": 0.36}, "P3": {"Vzz_1e21_V_per_m2": -6.46, "asymmetry": 0.83}, "P4": {"Vzz_1e21_V_per_m2": 9.11, "asymmetry": 0.01}, "P5": {"Vzz_1e21_V_per_m2": -6.23, "asymmetry": 0.17}}}, "ground_state": {"method": "r²SCAN", "program": "our DFT code", "energy_above_hull_meV_per_atom": 0, "magnetic_order": "none"}, "notes_on_the_results": {"notes": ["At Ni, P1, P2, P3, P4 and P5, a coarser mesh of k-points may change the gradient by up to a quarter, or by 0.04 × 10²¹ V/m² where it is small.", "Where the asymmetry is near 1, Vzz's sign and axis say little."]}, "run_times": {"this_property": ["Our DFT code, r²SCAN single point with electric field gradients, 2 runs (32 atoms): 17 s (126 k-points) and 27 s (216 k-points) on 16 vCPUs (AMD EPYC)."]}}